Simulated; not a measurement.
{"formula": "La2Cu4Zn5", "space_group": "Fmmm", "property": "plasma frequency and Fermi velocity", "method": {"name": "r²SCAN", "program": "The DFT code and BoltzTraP2 26.3.1", "known_error": "In our tests on 28 metals, its plasma frequencies missed the measured ones by 13% in the median and were mostly too high, most of all in the magnets Fe and FeSn, at 1.7 and 2.6 times the measured."}, "notes": ["BoltzTraP2 interpolated the bands from 1272 irreducible k-points. The sums over the Fermi surface are at 300 K, without spin–orbit coupling. The plasma frequency is Drude's, unscreened. All electrons are taken to have one mean free path λ, which isn't calculated. Correlations that make electrons heavier are left out."], "structure": {"cell": {"a": 5.336, "b": 9.103, "c": 15.922}, "sites": [["La", "8i", 0, 0, 0.3643], ["Cu", "16m", 0, 0.1544, 0.1295], ["Zn", "4a", 0, 0, 0], ["Zn", "8e", 0.25, 0.25, 0], ["Zn", "8f", 0.25, 0.25, 0.25]], "relaxed_in": "r²SCAN", "starting_structure": "a calculated one from the Alexandria database"}, "values": {"plasma_frequency_eV": 3.92, "rms_fermi_velocity_1e5_m_per_s": 4.88, "resistivity_times_mean_free_path_1e-16_ohm_m2": 16.5, "lowest_plasma_frequency_eV": 3.45, "highest_plasma_frequency_eV": 4.18, "resistivity_times_mean_free_path_along_best_axis_1e-16_ohm_m2": 14.9, "resistivity_times_mean_free_path_along_worst_axis_1e-16_ohm_m2": 20.9}, "ground_state": {"method": "r²SCAN", "program": "dft", "energy_above_hull_meV_per_atom": 26, "magnetic_order": "none"}, "notes_on_the_results": {"notes": ["The plasma frequency is 4.18 eV along b, 4.10 along a and 3.45 along c, with a root mean square of 3.92. On their own k-mesh, these sums have 0.44 states per eV and atom at the Fermi level.", "The resistivity times λ is 14.9 × 10⁻¹⁶ Ω m² along a, 15.0 along b and 20.9 along c, with a harmonic mean of 16.5."]}, "run_times": {"this_property": ["r²SCAN single point with band energies, 7 runs (11 atoms, 240 k-points): from 10 s (bands at 72 k-points) to 48 s (bands at 1,272 k-points) on 16 vCPUs (AMD EPYC), summing to 2.8 min.", "BoltzTraP2, band interpolation and Boltzmann transport, 4 runs (11 atoms, 6 bands): from 4 s (72 irreducible k-points) to 11 s (1,272 irreducible k-points) on 4 vCPUs (Intel Xeon), summing to 25 s.", "Together these used 46 vCPU-minutes."]}}